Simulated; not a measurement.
{"formula": "C8H5FeNO2S", "space_group": "P2_1/m", "property": "refractive index and optical absorption", "method": {"name": "r²SCAN+rVV10 by independent particles, moved to HSE06's gap, without excitons, local fields, phonons or spin–orbit coupling", "program": "dft"}, "notes": ["The onsets rest on HSE06's gap, which is too narrow in such crystals, and leave out excitons, which lower a real edge and so take back much of that error, or reverse it. In our two tests, that gap lay 0.3 and 0.4 eV above the measured edge of absorption.", "Coordinates of k are in the reciprocal axes of the conventional cell.", "The remaining notes are on the crystal's structure and ground state.", "In a crystal of molecules, the gap in r²SCAN+rVV10 was typically 35 to 45% narrower than by G₀W₀ in our tests."], "caution": "Some of these results are doubtful; see the notes after them.", "structure": {"cell": {"a": 6.196, "b": 8.759, "c": 7.811, "beta": 91.02}, "sites": [["N", "2e", 0.082, 0.25, 0.0551], ["H", "2e", 0.6378, 0.25, 0.1079], ["H", "4f", 0.303, 0.596, 0.4191], ["H", "4f", 0.3419, 0.5012, 0.0937], ["Fe", "2e", 0.9413, 0.25, 0.8368], ["C", "2e", 0.1695, 0.25, 0.1896], ["C", "2e", 0.6443, 0.25, 0.9697], ["C", "4f", 0.1024, 0.1003, 0.7603], ["C", "4f", 0.3188, 0.6692, 0.3088], ["C", "4f", 0.3404, 0.6186, 0.1352], ["O", "4f", 0.2024, -0.0002, 0.712], ["S", "2e", 0.2938, 0.25, 0.3732]], "relaxed_in": "r²SCAN+rVV10", "starting_structure": "a measured one from the Crystallography Open Database"}, "values": {"refractive_index_at_long_wavelengths": 1.83, "electronic_permittivity": 3.35, "refractive_index_at_589_nm": 1.87, "refractive_index_at_589_nm_by_polarisation": {"along b": 1.8, "at 39° from c": 1.84, "at 40° from a": 1.97}, "birefringence_at_long_wavelengths": 0.144, "birefringence_at_589_nm": 0.17, "abbe_number": 28, "onset_of_direct_absorption_at_1_per_μm_eV": 4.25, "onset_above_band_gap_eV": 0.17, "onset_of_direct_absorption_at_10_per_μm_eV": 4.31, "direct_absorption_at_589_nm_per_μm": 0, "efficiency_of_an_ideal_solar_cell_0.5_μm_thick_by_direct_absorption_percent": 0.0}, "ground_state": {"method": "r²SCAN+rVV10", "program": "dft", "energy_above_hull_meV_per_atom": 332, "magnetic_order": "none"}, "notes_on_the_results": {"notes": ["The shift to HSE06's gap, of 1.51 eV, is probably set by d or f levels. It would then be false for the other transitions, and this spectrum far from the real one.", "Every transition is moved up by 1.51 eV, which makes the least direct gap 4.09 eV, as in HSE06. That is also its band gap, to within 0.02 eV.", "The transition across r²SCAN+rVV10's least direct gap, at the zone-boundary point k = (0.5, 0, −0.5), is forbidden or nearly so: its Kane energy 2|p|²/m is under 0.01 eV. The first transition at that point whose mean Kane energy is 1 eV or more lies 2.58 eV higher.", "Some polarisation reaches 1 per μm at 4.12 eV, and at 4.25 eV all of them do, a spread of 0.13 eV. The first polarisation lies along b and the last along c, 90° apart. In between, the strongest absorption falls back to 1.4 per μm, at 4.25 eV.", "Up to 11 eV, the mean ε₂, smoothed by 0.1 eV, has 7 peaks, of which the lowest in energy and the most prominent are 0.99 at 4.4 eV, 8.7 at 6.8 eV, 11 at 7.3 eV and 5.0 at 9.3 eV.", "If this gap lies between the filled and the empty d levels of Fe, HSE06 may overstate it, since in pyrite it sets such levels over 1 eV farther apart than GW does (Zhang and Jiang, 2021, Front. Chem. 9, 747972). The onsets would then be too high, and the index too low."], "on_the_method": {"known_error": "In our test on pyrite, in which so large a shift was set by d levels, this method put the edge of absorption over 1 eV too high."}}, "run_times": {"this_property": ["HSE06 single point with band energies (36 atoms, 24 k-points, bands at 5 k-points): 23 s on 16 vCPUs (AMD EPYC).", "r²SCAN+rVV10 single point with independent-particle optics (36 atoms, 54 k-points, 183 bands, k·p interpolation between the k-points): 35 s on 16 vCPUs (AMD EPYC).", "r²SCAN+rVV10 single point with independent-particle optics (36 atoms, 54 k-points, 1 k-point for the optics, 64 empty bands): 20 s on 16 vCPUs (AMD EPYC).", "Together these used 21 vCPU-minutes."]}}